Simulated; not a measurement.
{"title": "Ca in place of Ga, by its depth in GaN(10-10)", "sort": "surface segregation", "process": "epitaxy on GaN from the vapour, or its doping, pretreatment or contamination", "equation": "Ca (deep) + Ga (shallow) → Ca (shallow) + Ga (deep)", "surface": "GaN(10-10): the unreconstructed m-plane. It is clean.", "series": [{"series": "surface segregation, as the dopant changes (its sublattice: cation sites; crystal: GaN; face: (10-10); cover: none)", "what_changes": "the dopant", "here": "Ca"}, {"series": "surface segregation, as the face changes (dopant: Ca; its sublattice: cation sites; crystal: GaN; cover: none)", "what_changes": "the face", "here": "(10-10)"}, {"series": "surface segregation, as the crystal changes (dopant: Ca; its sublattice: cation sites; face: (10-10); cover: none)", "what_changes": "the crystal", "here": "GaN"}], "method": {"slab": "The slab has 10 atomic layers, and was built at the bulk's r²SCAN+rVV10 lattice constants. Its lowest two layers are held, as is the underside's ending of H. The top's reconstruction and cover were chosen, and weren't tested against others. The dopant was relaxed from the lattice's sites. No other form, such as an interstitial, was searched for. For this record DFT relaxed all but the 48 held atoms of the slab's 176 (CaGa₇₉N₈₀H₁₆), in a periodic cell of 12.71 by 10.35 Å at 90° (1.32 nm²) that is 25 Å high.", "dft": "Plane-wave PAW DFT in our DFT code, with a cutoff of 510 eV (around which the plane waves fade out), a 2×2 mesh of k-points shifted from Γ by 0.5 and 0.5 of a step, Gaussian smearing of 0.02 eV and a dipole correction. Structures were converged on r²SCAN+rVV10's own forces, to 0.03 eV/Å unless a doubt says otherwise, by our optimiser, in which a learned potential only chooses the next point. Each energy is then a single point with a search for lower electronic states, magnetic ones included. The values in HSE06-D3(BJ), rev-vdW-DF2, RPBE and ωB97M-V are such single points on r²SCAN+rVV10's structures, and not those methods' own minima or saddles. RPBE has no dispersion term, so can put a state that dispersion binds, as it does a large adsorbed molecule, far too high.", "search": "Each slab was relaxed by DFT from the built lattice, with no search for rebuilt forms, so a lower form may exist."}, "known_errors": ["This sort of step missed our check against measurements. Against 6 measured segregation enthalpies on Si(001) and Ge(001), r²SCAN+rVV10 was off by 0.29 eV on average (53% of their mean size), and too low in 4. On the same structures the error was 0.30 eV (53%) in HSE06-D3(BJ), 0.26 eV (47%) in rev-vdW-DF2, 0.28 eV (51%) in RPBE. Of 9 differences over 0.3 eV between those cases, r²SCAN+rVV10 had the right sign in 8, and was off by 0.39 eV (72%) on average. The references are all one laboratory's, from growth that may not have reached equilibrium, and no compound was checked.", "On our structures, mostly of non-metals, VASP's single points repeated 133 of r²SCAN+rVV10's barriers to 0.008 eV on average (1% of their mean size), and 159 reaction energies to 0.012 eV (1%). A finer k-mesh moved such values by under 0.01 eV on average (under 1%), and by 0.17 eV at most.", "Segregation energies can depend more on the k-mesh than that average, where the dopant gives a carrier. A dopant can also give its carrier to the surface's own states, and its energy then needn't have levelled off by the deep reference's layer.", "Energies are electronic ones, extrapolated to no smearing, with no zero-point, thermal or entropy terms and no spin–orbit coupling. They hold for this slab and coverage, and the slab's size wasn't varied for this case."], "doubts": ["Some of these results are doubtful; see the notes after them."], "values": [{"quantity": "segregation energy to the top atomic layer", "definition": "The neutral slab's energy with the Ca atom there, less that with it in the sixth atomic layer, so it's negative where the shallower site is favoured. There is one Ca atom to 132 Å² of the face, so neither state is the dilute bulk's.", "eV": {"r²SCAN+rVV10": -2.91, "HSE06-D3(BJ)": -3.15, "rev-vdW-DF2": -2.48, "RPBE": -2.54}, "agreement": "The slab's 3 methods with dispersion agree on the sign, and span 0.67 eV, or 23% of r²SCAN+rVV10's value. RPBE, without dispersion, has the same sign as r²SCAN+rVV10."}, {"quantity": "segregation energy to the second atomic layer", "definition": "As for the value before, at this site.", "eV": {"r²SCAN+rVV10": -0.42, "HSE06-D3(BJ)": -0.5, "rev-vdW-DF2": -0.35, "RPBE": -0.4}, "agreement": "The slab's 3 methods with dispersion agree on the sign, and span 0.15 eV, or 36% of r²SCAN+rVV10's value. RPBE, without dispersion, has the same sign as r²SCAN+rVV10."}, {"quantity": "segregation energy to the third atomic layer", "definition": "As for the value before, at this site.", "eV": {"r²SCAN+rVV10": -0.6, "HSE06-D3(BJ)": -0.66, "rev-vdW-DF2": -0.55, "RPBE": -0.54}, "agreement": "The slab's 3 methods with dispersion agree on the sign, and span 0.11 eV, or 18% of r²SCAN+rVV10's value. RPBE, without dispersion, has the same sign as r²SCAN+rVV10."}, {"quantity": "segregation energy to the fourth atomic layer", "definition": "As for the value before, at this site.", "eV": {"r²SCAN+rVV10": -0.28, "HSE06-D3(BJ)": -0.59, "rev-vdW-DF2": -0.13, "RPBE": -0.13}, "agreement": "The slab's 3 methods with dispersion agree on the sign, and span 0.46 eV, or 164% of r²SCAN+rVV10's value. RPBE, without dispersion, has the same sign as r²SCAN+rVV10."}], "states": {"about": "All of these are r²SCAN+rVV10's, unless a key names another method. An atom's number is its place in the cell, and a bonded neighbour is any atom within about 1.3 times the sum of the covalent radii, which at a saddle can be a mere contact. Atoms' moments are Hirshfeld's. A slab's gap and edges are those of the whole thin slab at its k-points, surface states and underside included, so they aren't the material's own. Those points omit Γ, so they can overstate even the slab's gap, and serve only to compare states. The dipole is the whole cell's, and is positive where its positive end is on top.", "each": [{"state": "Ca in the top atomic layer", "formula": "CaGa₇₉N₈₀H₁₆", "forms_relaxed_by_dft": 1, "bonded_neighbours_Å": {"Ca2": "N23 2.26, N22 2.26, N6 2.38, N14 2.74"}, "bader_charges_e": {"Ca2": 1.54}, "moments_muB": {"cell": 1.0, "N6": 0.79}, "gap_eV": {"r²SCAN+rVV10": 1.43, "HSE06-D3(BJ)": 2.4}, "band_edges_from_the_vacuum_eV": {"r²SCAN+rVV10": {"highest_filled": -5.26, "lowest_empty": -3.83}, "HSE06-D3(BJ)": {"highest_filled": -5.65, "lowest_empty": -3.25}}, "dipole_e_Å": 0.7, "positions_Å": "Ca2 4.77 2.15 19.99; N6 4.77 4.45 19.38; N14 4.77 -0.52 19.40; N22 3.10 1.91 18.48; N23 6.43 1.91 18.48"}, {"state": "Ca in the second atomic layer", "formula": "CaGa₇₉N₈₀H₁₆", "forms_relaxed_by_dft": 1, "bonded_neighbours_Å": {"Ca18": "N13 2.20, N14 2.20, N22 2.23, N46 2.39"}, "bader_charges_e": {"Ca18": 1.47}, "moments_muB": {"cell": 1.0, "N14": 0.36, "N13": 0.31}, "gap_eV": {"r²SCAN+rVV10": 0.35, "HSE06-D3(BJ)": 0.6}, "band_edges_from_the_vacuum_eV": {"r²SCAN+rVV10": {"highest_filled": -5.61, "lowest_empty": -5.26}, "HSE06-D3(BJ)": {"highest_filled": -5.64, "lowest_empty": -5.04}}, "dipole_e_Å": 0.15, "positions_Å": "N13 1.27 -0.83 19.74; N14 5.10 -0.84 19.75; Ca18 3.18 -0.10 18.95; N22 3.18 2.09 18.54; N46 3.18 -0.67 16.64"}, {"state": "Ca in the third atomic layer", "formula": "CaGa₇₉N₈₀H₁₆", "forms_relaxed_by_dft": 1, "bonded_neighbours_Å": {"Ca34": "N53 2.20, N54 2.20, N38 2.28, N22 2.40, N46 2.94"}, "bader_charges_e": {"Ca34": 1.44}, "moments_muB": {"cell": 1.0, "N6": 0.23, "N5": 0.21, "N38": 0.12}, "gap_eV": {"r²SCAN+rVV10": 0.09, "HSE06-D3(BJ)": 0.54}, "band_edges_from_the_vacuum_eV": {"HSE06-D3(BJ)": {"highest_filled": -6.05, "lowest_empty": -5.51}}, "dipole_e_Å": 0.36, "positions_Å": "N22 3.18 1.81 19.15; Ca34 3.18 2.39 16.83; N38 3.18 4.66 16.67; N46 3.18 -0.55 16.74; N53 1.40 1.86 15.63; N54 4.95 1.86 15.63"}, {"state": "Ca in the fourth atomic layer", "formula": "CaGa₇₉N₈₀H₁₆", "forms_relaxed_by_dft": 1, "bonded_neighbours_Å": {"Ca50": "N46 2.20, N78 2.23, N54 2.24, N47 2.26"}, "bader_charges_e": {"Ca50": 1.45}, "moments_muB": {"cell": 1.0, "N15": 0.42, "N47": 0.4}, "gap_eV": {"r²SCAN+rVV10": 0.48, "HSE06-D3(BJ)": 1.31}, "band_edges_from_the_vacuum_eV": {"r²SCAN+rVV10": {"highest_filled": -5.62, "lowest_empty": -5.14}, "HSE06-D3(BJ)": {"highest_filled": -6.0, "lowest_empty": -4.69}}, "dipole_e_Å": 0.32, "positions_Å": "N46 2.96 -0.73 16.85; N47 6.70 -0.79 16.96; Ca50 4.84 -0.12 15.87; N54 4.77 2.12 15.76; N78 4.77 -0.72 13.72"}, {"state": "Ca in the sixth atomic layer", "formula": "CaGa₇₉N₈₀H₁₆", "forms_relaxed_by_dft": 1, "bonded_neighbours_Å": {"Ca82": "N110 2.21, N77 2.22, N78 2.23, N86 2.24, N94 3.05"}, "bader_charges_e": {"Ca82": 1.44}, "moments_muB": {"cell": 1.0, "N78": 0.2, "N77": 0.16}, "gap_eV": {"r²SCAN+rVV10": 0.06, "HSE06-D3(BJ)": 0.28}, "band_edges_from_the_vacuum_eV": {"HSE06-D3(BJ)": {"highest_filled": -6.06, "lowest_empty": -5.77}}, "dipole_e_Å": 0.27, "positions_Å": "N77 1.31 -0.76 14.11; N78 5.05 -0.76 14.11; Ca82 3.18 -0.13 13.08; N86 3.18 2.11 13.00; N94 3.18 -3.18 13.01; N110 3.18 -0.73 10.95"}]}, "notes_on_the_results": {"doubts": ["The slab is bonded otherwise in the state “Ca in the top atomic layer” than in “Ca in the sixth atomic layer” (Ca2–N14 formed), so the energy between them includes that rebuilding."]}, "run_times": ["r²SCAN+rVV10 relaxation in our DFT code, with the learned potential PET-MAD choosing the steps, 5 runs (176 atoms): 359 to 1,639 s each on 32 vCPUs (AMD EPYC, Intel Xeon).", "r²SCAN+rVV10 single point in our DFT code, with a search for lower electronic states, 5 runs (176 atoms): 155 to 387 s each on 32 vCPUs (AMD EPYC, Intel Xeon).", "rev-vdW-DF2 single point in our DFT code, with a search for lower electronic states, 5 runs (176 atoms): 112 to 220 s each on 32 vCPUs (AMD EPYC).", "RPBE single point in our DFT code, with a search for lower electronic states, 5 runs (176 atoms): 110 to 296 s each on 32 vCPUs (AMD EPYC, Intel Xeon).", "HSE06-D3(BJ) single point in our DFT code, with a search for lower electronic states (176 atoms): 739 s on 32 vCPUs (AMD EPYC).", "ωB97M-V single point in our DFT code, with a search for lower electronic states (176 atoms): 2,667 s on 32 vCPUs (AMD EPYC).", "HSE06-D3(BJ) single point in our DFT code, with a search for lower electronic states, 4 runs (176 atoms): 35 to 59 s each on one H100."]}